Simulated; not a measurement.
{"material": "ZrO2 with Al on 6.25% of the cation sites and Cl on 3.12% of the anion sites, stress-free", "series": ["ZrO2 with 2 Al on cation sites and 2 X on anion sites, in a cell of 32 formula units, stress-free: the element X changes", "Fluorite oxides with 2 Al on cation sites and 2 Cl on anion sites, in a cell of 32 formula units, stress-free: the host changes", "ZrO2 with n Al on cation sites and n Cl on anion sites, in a cell of 32 formula units, stress-free: the number n changes", "ZrO2 with 2 X on cation sites and 2 Cl on anion sites, in a cell of 32 formula units, stress-free: the element X changes"], "method": "Plane-wave PAW DFT in our DFT code, with static nuclei, in a neutral periodic cell of 32 formula units, Zr30Al2O62Cl2. Structures were searched with the learned potential PET-MAD, which also proposed the steps, and relaxed on r²SCAN+rVV10's forces at the k-point (¼, ¼, ¼). Values in r²SCAN, PBEsol and LDA are each relaxed again in that functional, on its own lattice, and HSE06's are single points on the r²SCAN+rVV10 structures. Energies, gaps and charges are taken on four k-points that include Γ, after a search for lower electronic states, which also tries spin in the main method, and in the others if the gap is narrow. A gap is between the last filled and the first empty level there, a defect's included. The smooth cutoff is centred at 570 eV, or 510 eV in HSE06. The cell's edges are free and its angles held, but for the monoclinic phase's own. The polar phase's long axis is a, its polar and spacer layers alternate along b, and its polar axis is c. Space groups are those of the pure oxides. Each phase was tested for a plateau by relaxing its atoms further, towards 0.001 eV/Å, and then its cell if they moved, and any fall of over 0.5 meV per formula unit was kept. The cations are in one fixed quasi-random arrangement. VASP 6.6.1 repeated the r²SCAN+rVV10 points at (¼, ¼, ¼) and 600 eV. Coordinations are Hoppe's effective ones, with their weighted bond lengths. PET-MAD tried each compensating vacancy or guest anion on each site in turn, separately in each stress-free phase. The search for the tetragonal phase leans against forms in which Hf and Zr lose their eighth bond, and of two searches for a sevenfold phase, one that keeps it whole is preferred to one that half collapses. Two cells' levels are lined up by the mean electrostatic potential at their O atoms. There is no vibrational, surface or interface energy.", "known_errors": ["The checks against measurements give mean differences, for r²SCAN+rVV10 unless another method is named. Our marks were set beforehand. A value's is in brackets, and changes between compositions or stresses have to be within 50% of their size, with 80% going the right way.", "The polar phase's lattice constants, against measured ones of HfO2 with Ce, Y or Zr and of ZrO2: 0.6% off on 16 values (mark 1%). This met our marks.", "The HSE06 gap, against a film of Hf0.5Zr0.5O2: 6% too high on 1 value (mark 10%). This met our marks.", "The tetragonal phase's energy over the monoclinic's at 0 K, against the heats of that change in hot HfO2 and ZrO2: 28% too high on 2 values (mark 30%); the change is 98% off. This missed our marks.", "Whether the dopants with which one lab found a high remanent polarisation (Y, La, Sr, Ba, Nd, Sm and Er) favour polar over monoclinic HfO2, at 6.25%, more than those with a low one (Al, Ga, In, Mg, Co and Ni): 42 of 42 pairs go the right way. This met our marks. The order within either group wasn't tested.", "Which way HfO2's phases move with more Y, Sr, Ba, Mg or Ce, against experiment: 5 of 6 go the right way. This met our marks. The wrong one is Mg's.", "Other dopants weren't checked, nor the effects of vacancies or strain.", "VASP's r²SCAN+rVV10 differs by 6% on 23 energies (of 36 meV per formula unit on average).", "In undoped crystals, on 33 energies (of 47 meV per formula unit on average), the differences from the RPA are 6% for r²SCAN+rVV10, 33% for r²SCAN, 13% for PBEsol, 35% for LDA and 50% for HSE06.", "A doped cell's stress-free phases are searched twice, the second time harder. So a lower form may remain.", "Another quasi-random arrangement of the dopants changed 84 energies between phases by 24% on average, and 28 meV per formula unit at most."], "energy_over_the_polar_phase_meV_per_formula_unit": {"monoclinic (P2₁/c)": {"r²SCAN+rVV10": -29.4, "r²SCAN": -43.0, "PBEsol": -45.7, "LDA": -35.0, "HSE06": -56.1, "r²SCAN+rVV10 in VASP": -29.8, "methods_agree_on_the_sign": "yes"}, "antipolar orthorhombic (Pbca)": {"r²SCAN+rVV10": 6.7, "r²SCAN": 14.8, "PBEsol": 9.4, "LDA": 4.3, "HSE06": 21.3, "r²SCAN+rVV10 in VASP": 7.4, "methods_agree_on_the_sign": "yes"}, "tetragonal (P4₂/nmc)": {"r²SCAN+rVV10": 1.9, "r²SCAN": 5.2, "PBEsol": 4.3, "LDA": -9.5, "HSE06": 7.9, "r²SCAN+rVV10 in VASP": 1.9, "methods_agree_on_the_sign": "no"}}, "lowest_of_these": {"r²SCAN+rVV10": "monoclinic", "r²SCAN": "monoclinic", "PBEsol": "monoclinic", "LDA": "monoclinic", "HSE06": "monoclinic", "r²SCAN+rVV10 in VASP": "monoclinic"}, "r²SCAN+rVV10_over_the_polar_phase_in_two_other_quasi_random_arrangements_searched_once_meV_per_formula_unit": [{"monoclinic": -33.6, "antipolar": 3.5, "tetragonal": -4.6, "Pbcn": 70.1}, {"monoclinic": -39.7, "antipolar": 1.1, "tetragonal": 2.5}], "changes": {"from": "ZrO2, stress-free", "the monoclinic (P2₁/c) phase's energy over the polar phase's, in meV per formula unit": {"r²SCAN+rVV10": 4.8, "r²SCAN": 7.4, "PBEsol": 7.0, "LDA": 4.5, "HSE06": 6.6, "methods_agree_on_the_sign": "yes"}, "the antipolar orthorhombic (Pbca) phase's energy over the polar phase's, in meV per formula unit": {"r²SCAN+rVV10": 20.5, "r²SCAN": 24.8, "PBEsol": 20.6, "LDA": 17.5, "HSE06": 28.7, "methods_agree_on_the_sign": "yes"}, "the tetragonal (P4₂/nmc) phase's energy over the polar phase's, in meV per formula unit": {"r²SCAN+rVV10": -24.9, "r²SCAN": -25.2, "PBEsol": -21.7, "LDA": -19.6, "HSE06": -23.8, "methods_agree_on_the_sign": "yes"}, "the polar phase's gap, in eV": {"r²SCAN+rVV10": -0.09, "r²SCAN": -0.07, "PBEsol": -0.08, "LDA": -0.12, "HSE06": -0.11, "methods_agree_on_the_sign": "yes"}, "the polar phase's last filled and first empty levels, in eV": {"HSE06": [0.1, -0.01]}}, "phases": {"polar orthorhombic (Pca2₁)": {"search": "PET-MAD relaxed 203 starts, of which 188 kept this phase, and r²SCAN+rVV10 refined 8.", "r²SCAN+rVV10": {"a_b_c_A": [5.326, 5.066, 5.098], "volume_per_cation_site_A3": 34.39, "by_element": {"Al": {"coordination": 5.3, "bond_A": 1.926, "bader_charge_e": 2.58}, "Zr": {"coordination": 6.4, "bond_A": 2.138, "bader_charge_e": 2.69}, "O": {"coordination": 3.2, "bond_A": 2.12, "bader_charge_e": -1.36}, "Cl": {"coordination": 2.7, "bond_A": 2.411, "bader_charge_e": -0.77}}, "mean_anion_shifts_from_fluorite_A": {"tetragonal_along_a": 0.391, "polar_along_c": 0.232, "antipolar_along_c": 0.27}, "rms_shift_from_the_pure_phase_A": 0.17}, "r²SCAN": {"a_b_c_A": [5.352, 5.076, 5.113]}, "PBEsol": {"a_b_c_A": [5.309, 5.056, 5.086]}, "LDA": {"a_b_c_A": [5.255, 5.021, 5.045]}, "gap_eV": {"r²SCAN+rVV10": 4.31, "r²SCAN": 4.33, "PBEsol": 3.79, "LDA": 3.78, "HSE06": 5.41}, "lowest_sites_found": [{"what": "Cl", "bonded_sites": ["Al", "Zr", "Zr"], "nearest_dopant_A": 2.0}, {"what": "Cl", "bonded_sites": ["Al", "Zr", "Zr"], "nearest_dopant_A": 2.0}]}, "monoclinic (P2₁/c)": {"search": "PET-MAD relaxed 171 starts, of which 171 kept this phase, and r²SCAN+rVV10 refined 6.", "r²SCAN+rVV10": {"a_b_c_A": [5.391, 5.156, 5.162], "angles_deg": [90.0, 90.0, 98.8], "volume_per_cation_site_A3": 35.45, "by_element": {"Al": {"coordination": 5.2, "bond_A": 1.917, "bader_charge_e": 2.59}, "Zr": {"coordination": 6.4, "bond_A": 2.135, "bader_charge_e": 2.68}, "O": {"coordination": 3.3, "bond_A": 2.121, "bader_charge_e": -1.35}, "Cl": {"coordination": 2.8, "bond_A": 2.405, "bader_charge_e": -0.76}}}, "r²SCAN": {"a_b_c_A": [5.405, 5.169, 5.173], "angles_deg": [90.0, 90.0, 98.8]}, "PBEsol": {"a_b_c_A": [5.367, 5.146, 5.168], "angles_deg": [90.0, 90.0, 99.2]}, "LDA": {"a_b_c_A": [5.28, 5.098, 5.165], "angles_deg": [90.0, 90.0, 99.2]}, "gap_eV": {"r²SCAN+rVV10": 4.27, "r²SCAN": 4.29, "PBEsol": 3.67, "LDA": 3.52, "HSE06": 5.36}, "last_filled_and_first_empty_levels'_shifts_from_the_polar_phase_eV": {"HSE06": [-0.08, -0.13]}, "lowest_sites_found": [{"what": "Cl", "bonded_sites": ["Al", "Zr", "Zr"], "nearest_dopant_A": 2.0}, {"what": "Cl", "bonded_sites": ["Al", "Zr", "Zr"], "nearest_dopant_A": 2.0}]}, "antipolar orthorhombic (Pbca)": {"search": "PET-MAD relaxed 187 starts, of which 186 kept this phase, and r²SCAN+rVV10 refined 9.", "r²SCAN+rVV10": {"a_b_c_A": [5.285, 5.025, 5.099], "volume_per_cation_site_A3": 33.85, "by_element": {"Al": {"coordination": 4.2, "bond_A": 1.855, "bader_charge_e": 2.58}, "Zr": {"coordination": 6.6, "bond_A": 2.148, "bader_charge_e": 2.68}, "O": {"coordination": 3.3, "bond_A": 2.122, "bader_charge_e": -1.35}, "Cl": {"coordination": 2.5, "bond_A": 2.463, "bader_charge_e": -0.79}}}, "r²SCAN": {"a_b_c_A": [5.294, 5.04, 5.117]}, "PBEsol": {"a_b_c_A": [5.273, 5.015, 5.087]}, "LDA": {"a_b_c_A": [5.235, 4.977, 5.038]}, "gap_eV": {"r²SCAN+rVV10": 4.08, "r²SCAN": 4.06, "PBEsol": 3.57, "LDA": 3.59, "HSE06": 5.16}, "last_filled_and_first_empty_levels'_shifts_from_the_polar_phase_eV": {"HSE06": [0.11, -0.15]}, "lowest_sites_found": [{"what": "Cl", "bonded_sites": ["Al", "Zr", "Zr"], "nearest_dopant_A": 2.0}, {"what": "Cl", "bonded_sites": ["Al", "Zr", "Zr"], "nearest_dopant_A": 2.0}]}, "tetragonal (P4₂/nmc)": {"search": "PET-MAD relaxed 171 starts, of which 168 kept this phase, and r²SCAN+rVV10 refined 15.", "r²SCAN+rVV10": {"a_b_c_A": [5.248, 5.099, 5.103], "volume_per_cation_site_A3": 34.14, "by_element": {"Al": {"coordination": 4.0, "bond_A": 1.81, "bader_charge_e": 2.57}, "Zr": {"coordination": 6.3, "bond_A": 2.144, "bader_charge_e": 2.69}, "O": {"coordination": 3.0, "bond_A": 2.111, "bader_charge_e": -1.36}, "Cl": {"coordination": 3.4, "bond_A": 2.514, "bader_charge_e": -0.76}}, "rms_shift_from_the_pure_phase_A": 0.2, "share_of_Hf_and_Zr_with_eight_bonds_of_those_that_vacancies_allow": 1}, "r²SCAN": {"a_b_c_A": [5.277, 5.111, 5.115]}, "PBEsol": {"a_b_c_A": [5.224, 5.087, 5.092]}, "LDA": {"a_b_c_A": [5.151, 5.048, 5.056]}, "gap_eV": {"r²SCAN+rVV10": 4.41, "r²SCAN": 4.43, "PBEsol": 3.85, "LDA": 3.82, "HSE06": 5.51}, "last_filled_and_first_empty_levels'_shifts_from_the_polar_phase_eV": {"HSE06": [-0.05, 0.05]}, "lowest_sites_found": [{"what": "Cl", "bonded_sites": ["Al", "Zr", "Zr", "Zr"], "nearest_dopant_A": 2.1}, {"what": "Cl", "bonded_sites": ["Al", "Zr", "Zr", "Zr"], "nearest_dopant_A": 2.1}]}, "non-polar orthorhombic (Pbcn)": {"search": "PET-MAD relaxed 355 starts, of which 187 kept this phase, and r²SCAN+rVV10 refined 18.", "not_found": "In r²SCAN+rVV10 it relaxed to a structure nearer to the tetragonal phase. It ended 0.23 Å rms from the pure tetragonal phase, with 1 atom over 0.7 Å from its sites, and 12% of the way to the polar phase. That end lies at +13.3 meV per formula unit from the polar phase."}}, "r²SCAN+rVV10_structure_of_the_polar_phase": {"cell_A": [[10.653, 0.0, 0.0], [0.0, 10.131, 0.0], [0.0, 0.0, 10.195]], "fractional_positions": {"Al": "0.0567 0.0306 0.0314; 0.1935 0.5315 0.2797", "Zr": "0.0169 0.0104 0.4957; 0.9895 0.2448 0.2437; 0.9819 0.2404 0.7525; 0.0200 0.5119 0.0051; 0.0088 0.5001 0.5005; 0.9845 0.7514 0.2463; 0.9872 0.7332 0.7337; 0.2423 0.0106 0.2530; 0.2290 0.0014 0.7519; 0.2641 0.2383 0.9799; 0.2643 0.2453 0.4987; 0.2331 0.5070 0.7465; 0.2669 0.7442 0.0010; 0.2615 0.7406 0.4941; 0.5126 0.0051 0.9996; 0.5134 0.0049 0.5006; 0.5036 0.2367 0.2548; 0.4857 0.2386 0.7451; 0.5128 0.5058 0.9965; 0.5138 0.5037 0.5000; 0.4829 0.7415 0.2494; 0.4805 0.7407 0.7454; 0.7403 0.0030 0.2486; 0.7327 0.0065 0.7493; 0.7673 0.2449 0.9989; 0.7685 0.2385 0.4979; 0.7379 0.5040 0.2512; 0.7349 0.5077 0.7486; 0.7512 0.7351 0.0026; 0.7617 0.7416 0.4975", "O": "0.1516 0.1499 0.1270; 0.1173 0.1482 0.3759; 0.1366 0.1421 0.6287; 0.1038 0.1400 0.8838; 0.0654 0.4218 0.1894; 0.1805 0.4151 0.4287; 0.0650 0.4076 0.6762; 0.1799 0.4070 0.9209; 0.1464 0.6456 0.1354; 0.0996 0.6447 0.3795; 0.1339 0.6409 0.6236; 0.1105 0.6487 0.8768; 0.0704 0.9189 0.1789; 0.1823 0.9090 0.4229; 0.0688 0.9025 0.6691; 0.1873 0.9208 0.9411; 0.3964 0.1259 0.1203; 0.3690 0.1092 0.3726; 0.3855 0.1069 0.6210; 0.3599 0.1077 0.8665; 0.4347 0.3386 0.4287; 0.3168 0.3425 0.6748; 0.4290 0.3434 0.9178; 0.4071 0.6350 0.1029; 0.3400 0.6137 0.3533; 0.3835 0.6072 0.6142; 0.3591 0.6083 0.8662; 0.3244 0.8553 0.1715; 0.4284 0.8408 0.4277; 0.3145 0.8403 0.6748; 0.4290 0.8473 0.9154; 0.6487 0.1372 0.1267; 0.6194 0.1366 0.3772; 0.6370 0.1415 0.6248; 0.6027 0.1391 0.8766; 0.5752 0.3992 0.1683; 0.6793 0.4003 0.4207; 0.5681 0.4076 0.6742; 0.6827 0.4089 0.9216; 0.6417 0.6349 0.1281; 0.6060 0.6364 0.3749; 0.6356 0.6413 0.6245; 0.6077 0.6419 0.8751; 0.5704 0.9048 0.1725; 0.6789 0.9035 0.4210; 0.5667 0.9053 0.6721; 0.6774 0.9040 0.9233; 0.9115 0.1146 0.1038; 0.8679 0.1075 0.3651; 0.8881 0.1068 0.6177; 0.8409 0.1355 0.8540; 0.8230 0.3420 0.1761; 0.9296 0.3398 0.4223; 0.8195 0.3476 0.6670; 0.9322 0.3551 0.9251; 0.8895 0.6134 0.1205; 0.8578 0.6093 0.3728; 0.8832 0.6052 0.6202; 0.8595 0.6231 0.8700; 0.8163 0.8400 0.1755; 0.9292 0.8460 0.4231; 0.8186 0.8416 0.6711", "Cl": "0.3169 0.3827 0.1774; 0.9356 0.8831 0.9262"}}, "run_times": ["one phase's search with PET-MAD, and its r²SCAN+rVV10 relaxations in our DFT code, 20 runs (96 atoms): 649 to 5,112 s each on 8 vCPUs (AMD EPYC, AMD EPYC 9755, Intel Xeon).", "tighter r²SCAN+rVV10 relaxations of the phases in our DFT code, 13 runs (96 atoms): 54 to 231 s each on 8 vCPUs (AMD EPYC 9755).", "r²SCAN+rVV10 single points in our DFT code, with a search for lower electronic states and Bader charges (96 atoms): 1,644 s on 8 vCPUs (AMD EPYC 9755).", "the phases, bands and saddle relaxed again in r²SCAN, in our DFT code, with steps from PET-MAD (96 atoms): 706 s on 8 vCPUs (AMD EPYC 9755).", "tighter r²SCAN relaxations of the phases in our DFT code (96 atoms): 201 s on 8 vCPUs (AMD EPYC 9755).", "r²SCAN single points in our DFT code, with a search for lower electronic states (96 atoms): 529 s on 8 vCPUs (AMD EPYC 9755).", "the phases, bands and saddle relaxed again in PBEsol, in our DFT code, with steps from PET-MAD (96 atoms): 587 s on 8 vCPUs (AMD EPYC 9755).", "tighter PBEsol relaxations of the phases in our DFT code (96 atoms): 211 s on 8 vCPUs (AMD EPYC 9755).", "PBEsol single points in our DFT code, with a search for lower electronic states (96 atoms): 123 s on 8 vCPUs (AMD EPYC 9755).", "the phases, bands and saddle relaxed again in LDA, in our DFT code, with steps from PET-MAD (96 atoms): 632 s on 8 vCPUs (AMD EPYC 9755).", "tighter LDA relaxations of the phases in our DFT code (96 atoms): 192 s on 8 vCPUs (AMD EPYC 9755).", "LDA single points in our DFT code, with a search for lower electronic states (96 atoms): 110 s on 8 vCPUs (AMD EPYC 9755).", "HSE06 single points in our DFT code, with a search for lower electronic states (96 atoms): 51 s on one H100.", "r²SCAN+rVV10 single points in our DFT code, with a search for lower electronic states, 2 runs (96 atoms): 188 to 289 s each on 8 vCPUs (AMD EPYC 9755)."]}